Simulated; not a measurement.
{"formula": "CuInO2", "space_group": "R-3m", "property": "relaxed structure and ground state", "method": {"name": "r²SCAN+rVV10", "program": "dft", "in_general": "The crystal is relaxed with density functional theory in a plane-wave PAW code, using r²SCAN+rVV10, with spin. That is r²SCAN, a meta-GGA functional, with the nonlocal rVV10 term for dispersion forces. DFT starts from a learned potential's guess (PET-MAD or PET-OMat) where that lies near the starting structure, and from the starting structure too where the guess goes far. A few collinear magnetic orders are tried wherever a moment survives, and the relaxation keeps the starting symmetry unless such an order lowers it. All this is at 0 K, for perfectly ordered crystals, without zero-point energy, spin–orbit coupling or a Hubbard U.", "caveats": ["r²SCAN binds monovalent Cu in oxides too weakly against divalent Cu and the metal, by about 0.1 eV for each Cu atom in our test against measurement. So it makes Cu₂O unstable against CuO and Cu, though the real one is stable."]}, "notes": ["r²SCAN binds monovalent Cu in oxides too weakly against divalent Cu and the metal, by about 0.1 eV for each Cu atom in our test against measurement. So it makes Cu₂O unstable against CuO and Cu, though the real one is stable."], "values": {"volume_Å3_per_atom": 13.53, "density_g_per_cm3": 6.45, "formation_energy_eV_per_atom": -1.359, "cohesive_energy_eV_per_atom": 4.48, "band_gap_eV": 0.69, "least_direct_gap_eV": 1.2, "magnetic_order": "none"}, "structure": {"cell": {"a": 3.292, "c": 17.303}, "sites": [["Cu", "3a", 0, 0, 0], ["In", "3b", 0, 0, 0.5], ["O", "6c", 0, 0, 0.1055]], "relaxed_in": "r²SCAN+rVV10", "starting_structure": "a measured one from the Crystallography Open Database", "before_relaxation": {"space_group": "R-3m", "cell": {"a": 3.292, "c": 17.388}, "sites": [["Cu", "3a", 0, 0, 0], ["In", "3b", 0, 0, 0.5], ["O", "6c", 0, 0, 0.1061]]}}, "measured": ["Measured at an unlisted temperature: a = 3.292 Å and c = 17.388 Å (Shimode et al., Journal of Solid State Chemistry 151, 16, 2000; COD 1521924). The relaxed volume is 0.5% smaller. In the measured cell, the relaxed fractional coordinates put every atom within 0.01 Å of its measured place."], "notes_on_the_results": {"notes": ["Relaxed CuInO₂: space group R-3m, 4 atoms in the primitive cell, 13.53 Å³ per atom, 6.45 g/cm³", "Neighbours: Cu has 2 O at 1.82 Å (180° apart). In has 6 O at 2.18 Å [InO₆ octahedron, angles 82 to 98°]. O has 1 Cu at 1.82 Å and 3 In at 2.18 Å. The shortest Cu–Cu distance is 3.29 Å, In–In 3.29 Å and Cu–In 3.45 Å.", "Formation energy: −1.359 eV per atom, from fcc Cu (space group Fm-3m), fcc In (space group Fm-3m) and O₂ molecules.", "Magnetism: no moments. No lower state came from starting with parallel or opposed spins.", "Band gap (r²SCAN+rVV10): 0.69 eV, indirect, from a point near k = (0.27, 0.37, 0.87) to Γ. The least direct gap is 1.20 eV, at Γ. Here k is in the reciprocal axes of the conventional cell."]}, "run_times": {"this_calculation": ["r²SCAN+rVV10 single point, 4 runs: from 2 s (4 atoms, 256 k-points, light settings) to 21 s (8 atoms, 128 k-points, spin-polarised, light settings) on 4 vCPUs, summing to 42 s.", "r²SCAN+rVV10 relaxation (4 atoms, 432 k-points, 5 steps): 20 s on 4 vCPUs (Intel Xeon).", "r²SCAN+rVV10 single point with band energies, 2 runs (4 atoms, 500 k-points): 5 s (bands at 27 k-points) and 8 s (bands at 214 k-points) on 4 vCPUs (Intel Xeon).", "Together these used 5.0 vCPU-minutes."]}}